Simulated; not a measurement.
{"material": "Na(110) on TiO₂(001) (brookite structure)", "family": "metal films on ceramics with which they would react", "design": {"metal": "Na(110)", "substrate": "brookite-TiO2(001)"}, "interface": "Na(110) on TiO₂(001) (brookite structure)", "metal_structure": "bcc", "model": "A clean film on a clean face, at 0 K. It is strained to a common cell with at least six of its atoms to a layer, and never to a smaller one or a multiple of that, even where the two lattices match, so it usually meets the face at many different sites. The work of adhesion is the work to part them, or twice the metal's surface energy if that is less. The contact angle follows from it by the Young–Dupré equation.", "method": "r²SCAN+rVV10 with PAW at 450 eV, in the DFT code. The learned potential PET-MAD searched for the face's reconstruction and the film's placing, and DFT relaxed the lowest that it found, with the ceramic's lower half held and the film's outer layers rigid. There is no dipole correction. Each material's crystal and surface energy, and an insulator's band edges, were calculated once beforehand, and aren't among this design's timed runs.", "check_against_measurements": {"summary": "This method failed its check. On 45 pairs that would react, changes in the work of adhesion were 1.3 J/m² from those of liquid drops, mostly read at second hand, where 0.45 was allowed and predicting none gives 0.94. Under half of the large changes had the right sign. The drops' works were divided by 0.78, for temperature. A real drop lies on the products of its reaction, while this film lies on the unreacted crystal. The angle was not scored, and the height and any barrier are unchecked.", "properties": {}}, "known_limit": "The work to part is the strained film's, while the metal's surface energy is the unstrained one. The contact angle, the cap on the work of adhesion and any interface energy therefore mix the two, and may be biased where the strain changes the film's area by over 5%, as it does in this cell. The size of that bias wasn't calculated.", "warnings": ["A barrier below about 1 eV may be no barrier at all, since r²SCAN's Fermi level stops near its own conduction edge, which lies up to 0.8 eV below HSE06's.", "There is no Hubbard U, and no spin unless the metal is a magnet, so electrons that pass to the oxide's cations are poorly described."], "caution": "Some of these results are doubtful; see the notes after them.", "work_of_adhesion_J_per_m2": 0.53, "work_to_part_J_per_m2": 1.13, "work_to_part_before_sides_relax_J_per_m2": 2.12, "work_to_part_by_PET_MAD_J_per_m2": 1.14, "given_back_as_sides_relax_J_per_m2": {"film": 0.11, "ceramic": 0.88}, "contact_angle_degrees": 0, "metal_surface_energy_J_per_m2": 0.26, "ceramic_surface_energy_mean_of_both_faces_J_per_m2": 1.31, "first_layer_above_highest_ceramic_atom_angstrom": 1.51, "first_layer_to_nearest_ceramic_atom": {"Na–O": {"least_angstrom": 2.2, "mean_angstrom": 2.26, "film_atoms": 8, "film_atoms_near_the_least": 8, "near_means_within_angstrom": 0.35}, "Na–Ti": {"least_angstrom": 3.37, "mean_angstrom": 3.39, "film_atoms": 8, "film_atoms_near_the_least": 8, "near_means_within_angstrom": 0.35}}, "in_the_top_angstrom_of_a_cell_of_the_bare_face": "4 O and 2 Ti", "area_angstrom2": 93.9, "film_principal_strains": [0.0069, -0.0693], "angle_as_laid_between_film_shortest_in_plane_bond_and_face_shortest_repeat_degrees": 41.8, "k_mesh": [3, 3, 1], "electron_barrier_with_HSE06_edges_eV": 0.31, "ceramic_HSE06_gap_on_its_mesh_eV": 3.87, "barrier_range_over_the_middle_atoms_eV": 0.69, "barrier_definition": "The bulk's HSE06 conduction edge, lined up on the electrostatic potential at the slab's middle atoms, less the slab's r²SCAN+rVV10 Fermi level. The range is the span of those atoms' line-ups. That span is between single sites of a thin, relaxed slab, and isn't the mean's error. In 173 test designs the innermost atoms alone moved the mean by at most about 0.25 eV.", "bulk_HSE06_and_r2SCAN_edges_seconds_on_16_CPUs": 169, "crystals": ["TiO₂ is indexed in Pbca, with a = 5.121 Å, b = 9.170 Å, c = 5.443 Å, as DFT relaxed it. It started from the Crystallography Open Database's entry 9009087, which PET-MAD relaxed first."], "structure_relaxed_by_PET_MAD": {"cell_angstrom": [[0.0, 9.17, 0.0], [-10.242, 0.0, 0.0], [0.0, 0.0, 31.842]], "elements": ["O", "O", "O", "O", "O", "O", "O", "O", "Ti", "Ti", "Ti", "Ti", "Ti", "Ti", "Ti", "Ti", "O", "O", "O", "O", "O", "O", "O", "O", "O", "O", "O", "O", "O", "O", "O", "O", "Ti", "Ti", "Ti", "Ti", "Ti", "Ti", "Ti", "Ti", "O", "O", "O", "O", "O", "O", "O", "O", "O", "O", "O", "O", "O", "O", "O", "O", "Ti", "Ti", "Ti", "Ti", "Ti", "Ti", "Ti", "Ti", "O", "O", "O", "O", "O", "O", "O", "O", "O", "O", "O", "O", "O", "O", "O", "O", "Ti", "Ti", "Ti", "Ti", "Ti", "Ti", "Ti", "Ti", "O", "O", "O", "O", "O", "O", "O", "O", "Na", "Na", "Na", "Na", "Na", "Na", "Na", "Na", "Na", "Na", "Na", "Na", "Na", "Na", "Na", "Na", "Na", "Na", "Na", "Na", "Na", "Na", "Na", "Na", "Na", "Na", "Na", "Na", "Na", "Na", "Na", "Na"], "positions_angstrom": [[-4.545, 4.658, 5.5], [-9.666, 4.658, 5.5], [-3.136, 0.072, 5.5], [-8.257, 0.072, 5.5], [-2.196, 6.68, 5.737], [-7.317, 6.68, 5.737], [-0.364, 2.095, 5.736], [-5.485, 2.095, 5.736], [-1.922, 1.218, 6.2], [-7.043, 1.218, 6.2], [-0.638, 5.803, 6.2], [-5.759, 5.803, 6.2], [-3.05, 7.882, 6.796], [-8.171, 7.882, 6.796], [-4.632, 3.297, 6.796], [-9.753, 3.297, 6.796], [-2.888, 2.518, 7.031], [-8.009, 2.518, 7.031], [-4.793, 7.103, 7.031], [-9.914, 7.103, 7.031], [-1.016, 4.498, 7.357], [-6.137, 4.498, 7.357], [-1.544, 9.082, 7.356], [-6.665, 9.082, 7.356], [-3.541, 4.518, 8.391], [-8.662, 4.518, 8.391], [-4.14, 9.103, 8.391], [-9.261, 9.103, 8.391], [-0.268, 2.433, 8.517], [-5.39, 2.433, 8.517], [-2.292, 7.018, 8.518], [-7.413, 7.018, 8.518], [-0.617, 8.009, 8.71], [-5.738, 8.009, 8.71], [-1.943, 3.425, 8.71], [-7.064, 3.425, 8.71], [-4.412, 1.182, 9.699], [-9.533, 1.182, 9.699], [-3.27, 5.767, 9.699], [-8.391, 5.767, 9.699], [-4.939, 6.699, 9.786], [-10.06, 6.699, 9.786], [-2.742, 2.114, 9.786], [-7.864, 2.114, 9.786], [-1.62, 4.675, 9.997], [-6.741, 4.675, 9.997], [-0.941, 0.09, 9.997], [-6.062, 0.09, 9.997], [-4.213, 4.64, 11.091], [-9.326, 4.652, 11.108], [-3.457, 0.058, 11.082], [-8.595, 0.056, 11.102], [-2.316, 6.69, 11.312], [-7.43, 6.69, 11.312], [-0.24, 2.118, 11.304], [-5.374, 2.098, 11.3], [-1.881, 1.189, 11.367], [-7.002, 1.151, 11.364], [-0.677, 5.756, 11.366], [-5.808, 5.727, 11.354], [-3.057, 8.018, 12.392], [-8.214, 7.987, 12.398], [-4.592, 3.396, 12.383], [-9.71, 3.413, 12.404], [-2.935, 2.329, 12.75], [-8.084, 2.316, 12.81], [-4.67, 6.863, 12.863], [-9.863, 6.914, 12.79], [-1.086, 4.509, 12.738], [-6.214, 4.484, 12.731], [-1.467, 9.098, 12.732], [-6.592, 9.066, 12.731], [-3.695, 4.468, 13.687], [-8.79, 4.508, 13.716], [-4.048, 9.118, 13.635], [-9.122, 9.08, 13.711], [-0.37, 2.591, 14.125], [-5.502, 2.565, 14.124], [-2.19, 7.221, 14.145], [-7.303, 7.165, 14.131], [-0.462, 8.038, 14.181], [-5.585, 8.025, 14.153], [-2.087, 3.472, 14.152], [-7.204, 3.454, 14.172], [-4.296, 1.353, 14.724], [-9.396, 1.373, 14.722], [-3.424, 5.976, 14.647], [-8.503, 5.946, 14.752], [-4.762, 6.784, 15.564], [-9.918, 6.798, 15.553], [-2.91, 2.228, 15.525], [-7.995, 2.199, 15.559], [-2.268, 4.84, 15.589], [-7.339, 4.843, 15.668], [-0.324, 0.28, 15.652], [-5.375, 0.203, 15.673], [-3.753, 12.916, 17.094], [-6.708, 10.264, 17.159], [-6.26, 6.169, 17.149], [-8.404, 12.797, 17.339], [-9.535, 8.254, 17.322], [-11.195, 5.673, 17.129], [-11.685, 10.765, 17.109], [-3.918, 8.259, 17.19], [-3.22, 5.548, 20.259], [-4.176, 10.956, 20.19], [-5.807, 7.83, 20.389], [-6.617, 13.267, 20.366], [-8.373, 10.119, 20.379], [-9.236, 6.357, 20.337], [-10.892, 12.416, 20.31], [-11.882, 8.661, 20.29], [-4.965, 14.004, 23.365], [-6.246, 10.566, 23.365], [-7.526, 7.127, 23.365], [-8.806, 12.858, 23.365], [-10.086, 9.419, 23.365], [-11.367, 5.981, 23.365], [-12.647, 11.712, 23.365], [-3.685, 8.273, 23.365], [-3.045, 5.408, 26.342], [-4.325, 11.139, 26.342], [-5.605, 7.7, 26.342], [-6.886, 13.431, 26.342], [-8.166, 9.992, 26.342], [-9.446, 6.554, 26.342], [-10.726, 12.285, 26.342], [-12.007, 8.846, 26.342]]}, "structure_relaxed_by_DFT": {"cell_angstrom": [[0.0, 9.17, 0.0], [-10.242, 0.0, 0.0], [0.0, 0.0, 31.842]], "elements": ["O", "O", "O", "O", "O", "O", "O", "O", "Ti", "Ti", "Ti", "Ti", "Ti", "Ti", "Ti", "Ti", "O", "O", "O", "O", "O", "O", "O", "O", "O", "O", "O", "O", "O", "O", "O", "O", "Ti", "Ti", "Ti", "Ti", "Ti", "Ti", "Ti", "Ti", "O", "O", "O", "O", "O", "O", "O", "O", "O", "O", "O", "O", "O", "O", "O", "O", "Ti", "Ti", "Ti", "Ti", "Ti", "Ti", "Ti", "Ti", "O", "O", "O", "O", "O", "O", "O", "O", "O", "O", "O", "O", "O", "O", "O", "O", "Ti", "Ti", "Ti", "Ti", "Ti", "Ti", "Ti", "Ti", "O", "O", "O", "O", "O", "O", "O", "O", "Na", "Na", "Na", "Na", "Na", "Na", "Na", "Na", "Na", "Na", "Na", "Na", "Na", "Na", "Na", "Na", "Na", "Na", "Na", "Na", "Na", "Na", "Na", "Na", "Na", "Na", "Na", "Na", "Na", "Na", "Na", "Na"], "positions_angstrom": [[-4.545, 4.658, 5.5], [-9.666, 4.658, 5.5], [-3.136, 0.072, 5.5], [-8.257, 0.072, 5.5], [-2.196, 6.68, 5.737], [-7.317, 6.68, 5.737], [-0.364, 2.095, 5.736], [-5.485, 2.095, 5.736], [-1.922, 1.218, 6.2], [-7.043, 1.218, 6.2], [-0.638, 5.803, 6.2], [-5.759, 5.803, 6.2], [-3.05, 7.882, 6.796], [-8.171, 7.882, 6.796], [-4.632, 3.297, 6.796], [-9.753, 3.297, 6.796], [-2.888, 2.518, 7.031], [-8.009, 2.518, 7.031], [-4.793, 7.103, 7.031], [-9.914, 7.103, 7.031], [-1.016, 4.498, 7.357], [-6.137, 4.498, 7.357], [-1.544, 9.082, 7.356], [-6.665, 9.082, 7.356], [-3.541, 4.518, 8.391], [-8.662, 4.518, 8.391], [-4.14, 9.103, 8.391], [-9.261, 9.103, 8.391], [-0.268, 2.433, 8.517], [-5.39, 2.433, 8.517], [-2.292, 7.018, 8.518], [-7.413, 7.018, 8.518], [-0.617, 8.009, 8.71], [-5.738, 8.009, 8.71], [-1.943, 3.425, 8.71], [-7.064, 3.425, 8.71], [-4.412, 1.182, 9.699], [-9.533, 1.182, 9.699], [-3.27, 5.767, 9.699], [-8.391, 5.767, 9.699], [-4.939, 6.699, 9.786], [-10.06, 6.699, 9.786], [-2.742, 2.114, 9.786], [-7.864, 2.114, 9.786], [-1.62, 4.675, 9.997], [-6.741, 4.675, 9.997], [-0.941, 0.09, 9.997], [-6.062, 0.09, 9.997], [-4.2, 4.642, 11.07], [-9.318, 4.648, 11.076], [-3.48, 0.06, 11.069], [-8.607, 0.059, 11.075], [-2.312, 6.694, 11.295], [-7.428, 6.694, 11.293], [-0.248, 2.113, 11.297], [-5.375, 2.106, 11.294], [-1.888, 1.159, 11.376], [-7.01, 1.144, 11.378], [-0.669, 5.743, 11.378], [-5.793, 5.734, 11.378], [-3.094, 7.987, 12.377], [-8.231, 7.974, 12.375], [-4.579, 3.393, 12.372], [-9.701, 3.401, 12.382], [-2.943, 2.316, 12.763], [-8.08, 2.307, 12.794], [-4.72, 6.887, 12.79], [-9.866, 6.906, 12.762], [-1.052, 4.502, 12.762], [-6.175, 4.492, 12.76], [-1.506, 9.089, 12.762], [-6.631, 9.075, 12.76], [-3.618, 4.509, 13.623], [-8.726, 4.527, 13.631], [-4.083, 9.11, 13.608], [-9.182, 9.094, 13.635], [-0.332, 2.616, 14.149], [-5.458, 2.601, 14.141], [-2.227, 7.205, 14.146], [-7.342, 7.182, 14.141], [-0.489, 8.034, 14.154], [-5.61, 8.022, 14.146], [-2.07, 3.447, 14.142], [-7.189, 3.441, 14.153], [-4.273, 1.345, 14.714], [-9.38, 1.356, 14.708], [-3.418, 5.94, 14.697], [-8.523, 5.93, 14.736], [-4.804, 6.77, 15.546], [-9.932, 6.776, 15.542], [-2.875, 2.192, 15.53], [-7.984, 2.179, 15.551], [-2.298, 4.836, 15.643], [-7.405, 4.827, 15.675], [-0.275, 0.257, 15.646], [-5.373, 0.233, 15.663], [-3.537, 12.828, 17.194], [-6.646, 10.396, 17.156], [-6.176, 5.93, 17.153], [-8.54, 12.79, 17.278], [-9.393, 8.244, 17.256], [-11.247, 5.8, 17.142], [-11.732, 10.541, 17.12], [-4.108, 8.231, 17.218], [-3.196, 5.502, 20.252], [-4.231, 10.952, 20.202], [-5.829, 7.749, 20.328], [-6.685, 13.261, 20.31], [-8.35, 10.042, 20.306], [-9.295, 6.351, 20.29], [-10.872, 12.338, 20.192], [-11.924, 8.656, 20.232], [-4.982, 13.995, 23.328], [-6.262, 10.557, 23.328], [-7.543, 7.118, 23.328], [-8.823, 12.849, 23.328], [-10.103, 9.41, 23.328], [-11.384, 5.972, 23.328], [-12.664, 11.703, 23.328], [-3.702, 8.264, 23.328], [-3.062, 5.399, 26.304], [-4.342, 11.13, 26.304], [-5.622, 7.691, 26.304], [-6.903, 13.422, 26.304], [-8.183, 9.984, 26.304], [-9.463, 6.545, 26.304], [-10.744, 12.276, 26.304], [-12.024, 8.837, 26.304]]}, "work_of_adhesion_is_capped": "The calculated work to part is larger than the metal's own work of cohesion, so the work of adhesion is the latter. The work to part is the interface's, and a margin of under about 0.1 J/m² doesn't settle which would break first.", "notes_on_the_results": {"warnings": ["The first layer's atoms have moved sideways against one another by 0.9 Å in rms, so that layer has turned or rearranged under the rest of the film, and the results are for that structure. In PET-MAD this placing takes 1.14 J/m² to part, against a median of 1.13 for all 16.", "By PET-MAD's energies of known phases, these two would react, by 0.20 eV an atom. This is their contact before any new phase has grown."]}, "run_times": ["search of a film's placings with PET-MAD (128 atoms): 119 s on 16 vCPUs (AMD EPYC).", "r²SCAN+rVV10 relaxation of a slab, 5 runs (32 to 128 atoms): 24 to 1,478 s each on 16 vCPUs (Intel Xeon).", "r²SCAN+rVV10 levels of a slab (128 atoms): 100 s on 16 vCPUs (Intel Xeon)."]}